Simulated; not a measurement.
{"formula": "Ta2RhPt", "space_group": "Cmmm", "property": "relaxed structure and formation energy", "method": {"name": "r²SCAN", "program": "dft", "known_error": "On alloys and other crystals with few anions or none in our tests, it missed measured formation enthalpies by 0.05 eV per atom and volumes by 1.5% on average. Its competing phases and elements may have used any of our builds. Put on one zero, their energies agreed within 0.13 meV per atom in nine of ten, but about one magnetic run in fifty ended in another state."}, "notes": ["A learned potential took the relaxation's first steps, and DFT finished it. No distortion of lower symmetry was looked for, except any that an order of spins or orbitals brings, so the crystal may be unstable against one.", "The values with spin–orbit coupling rest on a further run, with no atom moved. All the others leave it out.", "The hull is built from a list of measured and predicted phases of these elements, in the same method. Most of those were relaxed by a learned potential and then loosely by DFT, which in a few left the potential's cell as it was.", "In our tests the cohesive energies of 22 transition metals missed by 0.4 eV per atom on average, and a compound carries its elements' errors in proportion.", "The states at the Fermi level are averaged over about 0.1 eV.", "The formation energy is relative to bcc Ta, fcc Rh and fcc Pt."], "structure": {"cell": {"a": 5.639, "b": 7.974, "c": 2.82}, "sites": [["Ta", "4e", 0.25, 0.25, 0], ["Rh", "2c", 0.5, 0, 0.5], ["Pt", "2d", 0, 0, 0.5]], "relaxed_in": "r²SCAN", "before_relaxation": {"source": "a calculated one from the Alexandria database", "space_group": "Cmmm", "cell": {"a": 5.686, "b": 8.016, "c": 2.839}, "sites": [["Ta", "4e", 0.25, 0.25, 0], ["Rh", "2c", 0.5, 0, 0.5], ["Pt", "2d", 0, 0, 0.5]]}}, "values": {"formation_energy_eV_per_atom": -0.606, "energy_above_hull_meV_per_atom": 21, "cohesive_energy_eV_per_atom": 7.36, "band_gap_eV": 0.0, "states_at_fermi_level_per_eV_per_atom": 0.64, "unenhanced_sommerfeld_coefficient_mJ_per_K2_per_mol_of_atoms": 1.5, "density_g_per_cm3": 17.28, "volume_Å3_per_atom": 15.85, "magnetic_order": "none", "formation_energy_with_spin_orbit_eV_per_atom": -0.608, "band_gap_with_spin_orbit_eV": 0.0, "states_at_fermi_level_with_spin_orbit_per_eV_per_atom": 0.63, "dimensions_of_bonding": 3, "is_polar": false, "nearest_neighbours_Å": {"Rh–Pt": 2.82, "Ta–Ta": 2.82}, "neighbours": {"Ta": "4 Ta at 2.82 Å, 4 Rh at 2.82 Å and 4 Pt at 2.82 Å [cuboctahedron]", "Rh": "2 Pt at 2.82 Å, 8 Ta at 2.82 Å and 2 Rh at 2.82 Å [cuboctahedron]", "Pt": "2 Rh at 2.82 Å, 8 Ta at 2.82 Å and 2 Pt at 2.82 Å [cuboctahedron]"}, "lowest_mixture_of_other_formulas": [{"formula": "Ta4RhPt3", "space_group": "C2/m", "share_of_atoms": 0.615, "formation_energy_eV_per_atom": -0.663, "structure_is_by_analogy": true}, {"formula": "TaRh2", "space_group": "I4_1/amd", "share_of_atoms": 0.231, "formation_energy_eV_per_atom": -0.633, "structure_is_from": "our own calculations"}, {"formula": "Ta6RhPt", "space_group": "Pm-3", "share_of_atoms": 0.154, "formation_energy_eV_per_atom": -0.415, "structure_is_from": "OQMD"}], "energy_above_that_mixture_meV_per_atom": 12}, "notes_on_the_results": {"notes": ["The crystal lies 21 meV per atom above another structure of this formula, one from Alexandria in space group P4/mmm. That structure has a formation energy of −0.628 eV per atom and 15.8 Å³ per atom, and is listed with 4 atoms in its primitive cell. On its own mesh of k-points, that structure's gap is zero in r²SCAN.", "No lower state came from starting with parallel or opposed spins."]}, "run_times": {"relaxation_and_ground_state": ["The learned potential PET-MAD, first guess at the structure, which DFT may not use (4 atoms): 14 s on 4 vCPUs (AMD EPYC).", "r²SCAN single point, 11 runs: from 6 s (4 atoms, 600 k-points, light settings) to 23 s (8 atoms, 300 k-points, spin-polarised, light settings) on 4 vCPUs (Intel Xeon), summing to 2.7 min.", "r²SCAN relaxation (4 atoms, 600 k-points, 5 steps): 14 s on 4 vCPUs (Intel Xeon).", "r²SCAN relaxation (4 atoms, 3,264 k-points, 5 steps): 14 s on 16 vCPUs (Intel Xeon).", "r²SCAN single point with band energies (4 atoms, 704 k-points, bands at 520 k-points): 17 s on 4 vCPUs (Intel Xeon).", "r²SCAN single point with density of states (4 atoms, 2,000 k-points): 27 s on 4 vCPUs (Intel Xeon).", "r²SCAN+SOC single point with density of states (4 atoms, 2,000 k-points): 28 s on 16 vCPUs (Intel Xeon).", "Together these used 27 vCPU-minutes."]}}